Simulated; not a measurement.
{"reaction": "W(NtBu)2Me2 → W(NtBu)2Me + Me", "what": "Loss of Me from bis(tert-butylimido)dimethyltungsten as a radical, in the gas", "ligands": {"NtBu": "tert-butylimido", "Me": "methyl"}, "about": "Each species is calculated as one uncharged molecule in vacuum, in its lowest form found, whatever its form in a real solid, liquid or vapour. Molecules are chosen to fill series, and some have never been made.", "series": ["Loss of X from W(NtBu)2X2 as a radical, in the gas"], "method": {"program": "The DFT code, in Gaussian basis sets, with all electrons and scalar relativity (X2C).", "structures": "Shapes, conformers and spins were searched with the learned potential OrbMol-v2. The lowest few of each spin were then relaxed in PBE0-D3(BJ), which also gave the harmonic vibrations. That used x2c-TZVPPall on C and H, and the energies' basis on other atoms.", "energies": "Single points on those structures, each with a search for lower electronic states, in x2c-TZVPPall (quadruple zeta from K on) with added diffuse functions, and with no counterpoise correction. Open shells are unrestricted, and so is a singlet where that lowers it. Each species has the spin that is lowest in ωB97M-V, which is the main method. ωB97M(2) is a double hybrid. Its second-order term can fail badly for a partly filled d shell, above all in the first row.", "thermal_terms": "An ideal gas at 1 bar, of rigid rotors with PBE0-D3(BJ)'s unscaled harmonic vibrations. The entropy of modes under about 100 cm⁻¹ is damped by Grimme's formula. Only one conformer counts, so entropies and free energies of floppy molecules are rough. All the methods share these terms, and the spin–orbit shift.", "charges_and_bond_orders": "Intrinsic charges and spin populations come from the DFT code's own form of intrinsic atomic orbitals, and bond orders are Wiberg–Mayer indices in similar orbitals.", "spin_orbit_coupling": "Its shift is that of self-consistent two-component PBE0, in a triple-zeta basis with spin–orbit core potentials on heavy atoms. A light degenerate radical has its first-order lowering instead, and a free F, Cl or Br atom has its hydride's shift plus that lowering (an atom's from the DFT code's built-in PBE atom)."}, "check_against_measurements": "On 30 measured transition metals' bond enthalpies (nearly all to F, Cl or methyl, and none of them to Zr or Hf), ωB97M-V is off by a mean of 18 kJ/mol (4.8%), and passes the marks that were set beforehand. Its changes between like molecules are 23% off, and 47 of the 49 clear ones have the right sign. The other methods' mean errors are PBE0-D3(BJ) 3.7%, r²SCAN-D4 6.2%, ωB97M(2) 5.3%, CCSD(T) 3.8% on 25. CCSD(T)'s leaves out 1 case with a free Cu atom or opposed spins, withheld by a rule made after this check showed that such values can be far off.", "check_of_the_search": "Of 139 random reactions that were searched again, with 2.5 times the effort and other random starts, 0 of 263 species and 2 of 32 saddles came out over 4 kJ/mol lower. The largest fall in a barrier was 41 kJ/mol (13%). The reaction enthalpies moved by a mean of 0.1 kJ/mol (0.04%). That leaves out 1 whose repeat hadn't ended.", "products_less_reactants": {"enthalpy_at_298_K_kJ_per_mol": {"ωB97M-V": 329.4, "PBE0-D3(BJ)": 326.6, "r²SCAN-D4": 314.3, "ωB97M(2)": 334.7}, "agreement": "The 4 values agree on its sign. They span 20 kJ/mol, or 6% of ωB97M-V's.", "no_value": {"CCSD(T)": "A run failed, or lacked memory."}, "its_parts_kJ_per_mol": {"ωB97M-V electronic energy": 342.4, "spin–orbit shift": -1.1, "PBE0-D3(BJ) zero-point energy": -16.5, "heating to 298 K": 4.6}, "PBE0-D3(BJ)_entropy_at_298_K_J_per_mol_K": 170, "ωB97M-V_Gibbs_energy_at_1_bar_kJ_per_mol": {"298 K": 279, "500 K": 244, "700 K": 211}, "D3(BJ)_dispersion's_part_of_PBE0's_value_kJ_per_mol": 11.1}, "the_broken_bond_in_PBE0-D3(BJ)": {"ligand": "Me", "distances_Å": {"W–C": 2.121}, "bond_order": 0.84, "relaxed_force_constant_N_per_m": 233, "ligand's_intrinsic_charge_e": -0.34, "ligand's_Bader_charge_e": -0.43, "electronic_energy_to_part_the_unrelaxed_fragments_kJ_per_mol": 377, "their_relaxation_afterwards_kJ_per_mol": {"the rest": -2, "the ligand": -35}}, "ceilings_on_the_rate": {"method": "A rough ceiling, as no path was searched: the equilibrium constant, times the rate at which the two products would rejoin if every collision of hard spheres 5 Å across did so, and at most kT/h. A barrier to rejoining, a change of spin or the need to line up makes the real rate lower, perhaps by powers of ten. It's the forward rate alone, in the high-pressure limit, so a small molecule at a reactor's pressure can be far slower, and a surface far faster. The rates aren't checked against measurements, and an error of 10 kJ/mol changes one 8-fold at 300 °C. The methods share their entropies, whose error can be tenfold too, and isn't in the spread.", "200 °C": {"log10_of_the_rate_per_s": {"ωB97M-V": -17.5, "PBE0-D3(BJ)": -17.2, "r²SCAN-D4": -15.8, "ωB97M(2)": -18.1}, "spread_across_methods_in_powers_of_ten": 2.3, "in_ωB97M-V": {"set_by": "the products' parting", "ΔH_kJ_per_mol": 329, "log10_of_the_prefactor_of_exp(−ΔH/RT)_per_s": 18.8}}, "300 °C": {"log10_of_the_rate_per_s": {"ωB97M-V": -11.2, "PBE0-D3(BJ)": -10.9, "r²SCAN-D4": -9.8, "ωB97M(2)": -11.7}, "spread_across_methods_in_powers_of_ten": 1.9, "in_ωB97M-V": {"set_by": "the products' parting", "ΔH_kJ_per_mol": 328, "log10_of_the_prefactor_of_exp(−ΔH/RT)_per_s": 18.7}}, "400 °C": {"log10_of_the_rate_per_s": {"ωB97M-V": -6.8, "PBE0-D3(BJ)": -6.6, "r²SCAN-D4": -5.6, "ωB97M(2)": -7.2}, "spread_across_methods_in_powers_of_ten": 1.6, "in_ωB97M-V": {"set_by": "the products' parting", "ΔH_kJ_per_mol": 328, "log10_of_the_prefactor_of_exp(−ΔH/RT)_per_s": 18.6}}}, "species": [{"species": "W(NtBu)2Me2", "name": "bis(tert-butylimido)dimethyltungsten", "formula": "C10H24N2W", "spin": "singlet", "starts_relaxed": {"by the learned potential": 32, "by DFT, until clearly higher": 2}, "in_PBE0-D3(BJ)": {"bonds_to_the_centre": [{"ligand": "NtBu", "count": 2, "distances_Å": {"W–N": 1.744}, "bond_order": 1.9, "relaxed_force_constant_N_per_m": 757, "ligand's_intrinsic_charge_e": -0.38}, {"ligand": "Me", "count": 2, "distances_Å": {"W–C": 2.121}, "bond_order": 0.84, "relaxed_force_constant_N_per_m": 233, "ligand's_intrinsic_charge_e": -0.34}], "angles_degrees": {"C–W–C": [115], "C–W–N": [107], "N–W–N": [114]}, "centre's_charge_e": {"intrinsic": 1.44, "Bader": 2.34}, "dipole_moment_D": 0.73, "highest_filled_level_eV": -6.74, "orbital_gap_eV": 5.53, "zero_point_energy_kJ_per_mol": 850.5, "entropy_at_298_K_J_per_mol_K": 588, "strongest_harmonic_infrared_bands_[cm⁻¹,km/mol]": [[1306, 412], [1363, 136], [1382, 56], [3049, 149], [3134, 266]], "atoms_Å": "W 0.000 0.000 0.000; C 3.423 1.703 0.399; C 2.219 1.762 1.338; C 2.652 1.421 2.763; C 1.592 3.154 1.306; N 1.254 0.789 0.920; H 3.861 0.704 0.410; H 4.186 2.422 0.707; H 3.119 1.933 -0.623; H 1.794 1.446 3.437; H 3.086 0.420 2.798; H 3.396 2.136 3.119; H 2.307 3.906 1.647; H 1.280 3.408 0.292; H 0.714 3.190 1.953; C 0.699 2.402 -2.817; C -0.685 1.958 -2.349; C -1.430 3.131 -1.715; C -1.484 1.413 -3.533; N -0.554 0.910 -1.381; H 0.616 3.183 -3.576; H 1.276 2.794 -1.979; H 1.243 1.559 -3.244; H -1.564 3.938 -2.438; H -0.873 3.518 -0.860; H -2.413 2.811 -1.366; H -1.614 2.185 -4.295; H -2.468 1.078 -3.204; H -0.965 0.565 -3.982; C -1.663 -0.227 1.297; H -1.366 -0.805 2.178; H -2.465 -0.757 0.773; H -2.068 0.725 1.645; C 0.826 -1.807 -0.742; H 1.689 -1.649 -1.392; H 1.153 -2.430 0.097; H 0.070 -2.348 -1.320"}}, {"species": "W(NtBu)2Me", "name": "bis(tert-butylimido)(methyl)tungsten", "formula": "C9H21N2W", "spin": "doublet", "⟨S²⟩_in_ωB97M-V": 0.756, "starts_relaxed": {"by the learned potential": 32, "by DFT, until clearly higher": 2}, "in_PBE0-D3(BJ)": {"bonds_to_the_centre": [{"ligand": "NtBu", "count": 2, "distances_Å": {"W–N": 1.744}, "bond_order": 1.95, "relaxed_force_constant_N_per_m": 750, "ligand's_intrinsic_charge_e": -0.39}, {"ligand": "Me", "count": 1, "distances_Å": {"W–C": 2.122}, "bond_order": 0.81, "relaxed_force_constant_N_per_m": 224, "ligand's_intrinsic_charge_e": -0.37}], "angles_degrees": {"C–W–N": [110], "N–W–N": [115]}, "centre's_charge_e": {"intrinsic": 1.15, "Bader": 1.93}, "centre's_intrinsic_spin_population": 1.04, "dipole_moment_D": 0.6, "highest_filled_level_eV": -5.49, "orbital_gap_eV": 3.59, "zero_point_energy_kJ_per_mol": 755.9, "entropy_at_298_K_J_per_mol_K": 563, "strongest_harmonic_infrared_bands_[cm⁻¹,km/mol]": [[1299, 369], [1356, 111], [1382, 59], [3049, 148], [3135, 258]], "atoms_Å": "W 0.000 0.000 0.000; C 3.067 -2.110 -0.686; C 1.949 -2.432 0.303; C 1.410 -3.838 0.042; C 2.468 -2.330 1.737; N 0.868 -1.506 0.138; H 3.885 -2.827 -0.589; H 3.460 -1.110 -0.503; H 2.690 -2.148 -1.709; H 2.202 -4.579 0.167; H 1.020 -3.912 -0.974; H 0.602 -4.070 0.738; H 1.668 -2.547 2.446; H 2.838 -1.324 1.936; H 3.282 -3.040 1.900; C 3.088 1.894 0.921; C 2.161 2.255 -0.237; C 1.703 3.707 -0.103; C 2.879 2.055 -1.570; N 1.001 1.415 -0.195; H 3.968 2.541 0.923; H 2.569 2.008 1.873; H 3.420 0.859 0.834; H 1.182 3.854 0.844; H 1.021 3.966 -0.914; H 2.560 4.384 -0.140; H 3.198 1.018 -1.679; H 2.213 2.297 -2.400; H 3.759 2.700 -1.632; C -1.303 0.249 1.657; H -0.793 0.307 2.621; H -1.995 -0.601 1.702; H -1.880 1.172 1.532"}}, {"species": "Me", "name": "methyl radical", "formula": "CH3", "smiles": "[CH3]", "spin": "doublet", "⟨S²⟩_in_ωB97M-V": 0.753}], "run_times": ["search over shapes, conformers and spins, with the learned potential OrbMol-v2, 3 runs (4 to 37 atoms): 14 to 719 s each on 4 vCPUs (AMD EPYC).", "PBE0-D3(BJ) relaxations and vibrations, in the DFT code, 2 runs (33 to 37 atoms): 793 to 1,048 s each on 16 vCPUs (AMD EPYC).", "single points in four functionals, with PBE0's charges and bond orders, in the DFT code, 2 runs (33 to 37 atoms): 367 to 405 s each on 16 vCPUs (AMD EPYC).", "PBE0-D3(BJ) relaxations and vibrations, in the DFT code (4 atoms): 14 s on 4 vCPUs (Intel Xeon).", "single points in four functionals, with PBE0's charges and bond orders, in the DFT code (4 atoms): 15 s on 4 vCPUs (AMD EPYC).", "PBE0 single points without and with spin–orbit coupling, in the DFT code, 2 runs (33 to 37 atoms): 45 to 174 s each on 16 vCPUs (AMD EPYC).", "CCSD(T) in a triple-zeta basis, and MP2 in a quadruple-zeta one, in the DFT code (37 atoms): 96 s on one H200.", "CCSD(T), not tried on CPUs once it had given no value on a GPU: 3 s on 4 vCPUs (AMD EPYC).", "PBE0 single points without and with spin–orbit coupling, in the DFT code (4 atoms): 3 s on 4 vCPUs (AMD EPYC).", "CCSD(T) in a triple-zeta basis, and MP2 in a quadruple-zeta one, in the DFT code (4 atoms): 4 s on 4 vCPUs (AMD EPYC).", "PBE0-D3(BJ) single points of the two unrelaxed fragments, in the DFT code (33 atoms): 36 s on 16 vCPUs (AMD EPYC)."]}